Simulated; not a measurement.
{"material": "amorphous Zr₀.₈Y₀.₂O₁.₉ on Si", "family": "amorphous insulators on silicon, germanium and other cubic channels", "design": {"channel": "Si", "host": "Zr", "guest": "Y", "share": 0.2, "nitrogen": 0}, "what": "one cell of amorphous Zr₀.₈Y₀.₂O₁.₉", "formula": "Y6Zr24O57", "method": "Quenched from the melt with the learned potential PET-MAD, which also gave the vibrations, and relaxed with its cell in r²SCAN (our DFT code). The gap with vibrations is from one snapshot, so its difference from the gap at rest is noisy. A gap is at Γ. It passes over one filled level for every 20 anions, and up to as many empty ones that are spread over fewer than ten atoms. The optical permittivity is from r²SCAN in VASP.", "check_against_measurements": {"summary": "This method failed its check, against internal photoemission from one group on 12 channels and photoemission from seven groups on silicon. Between channels, a change in the insulator's conduction edge over the channel's valence edge was 0.68 eV off (root mean square), where 0.5 was allowed and predicting no change gives 0.70. A change of insulator was 0.69 eV off for electrons, against 0.64, and 0.87 for holes, against 0.92. Without silica, both were about twice as far off as predicting no change. Against internal photoemission, the conduction edges of insulators other than silica lay 0.5 eV too low on silicon, on average, and 0.5 eV too high on germanium. Barriers for holes were 0.7 eV too high on average, and Al₂O₃'s and HfO₂'s on silicon 0.9 to 2.3 eV too high. Nine of the alloy channels weren't compared, SiGe among them. The channel's gap, which the barrier for electrons subtracts, is unchecked, as are the density, the permittivity and the bonds.", "properties": {}}, "caveats": ["By our own rule, a cell is partly crystallised if its cations' strongest Bragg peak is over half a perfect crystal's. Glassy ones have 0.15 to 0.4 of it, and some lie between.", "The hybrid's gaps of these glasses can miss those of real films by about 2 eV either way. Silica's is 9.9 eV against a measured 8.9 (Afanas'ev and Stesmans, 2000)."], "quench_ps": 14.4, "partly_crystallised": true, "density_g_cm3": 5.304, "optical_permittivity_zz": 4.471, "gap_ev": {"r2scan": 4.169, "hse06": 5.231, "dielectric_dependent_pbe0": 5.748, "dielectric_dependent_pbe0_with_vibrations": 5.899}, "cations": {"Y": {"anions_around": 7.0, "median_bond_angstrom": 2.353}, "Zr": {"anions_around": 6.417, "median_bond_angstrom": 2.12}}, "largest_force_left_ev_angstrom": 0.025, "structure_from_learned_potential": {"lattice_angstrom": [[10.448, 0.0, 0.0], [0.0, 10.448, 0.0], [0.0, 0.0, 10.448]], "sites_fractional": [["O", 0.0027, 0.4718, 0.5029], ["O", 0.6308, 0.0705, 0.8984], ["O", 0.1364, 0.0597, 0.549], ["Zr", 0.7836, 0.9748, 0.8178], ["O", 0.071, 0.7837, 0.3433], ["Zr", 0.8011, 0.722, 0.081], ["O", 0.3158, 0.8885, 0.8176], ["O", 0.5136, 0.6693, 0.524], ["O", 0.7148, 0.852, 0.4241], ["Zr", 0.8461, 0.4349, 0.8627], ["O", 0.3193, 0.5699, 0.6377], ["O", 0.1929, 0.3063, 0.3511], ["O", 0.4065, 0.7471, 0.3019], ["Zr", 0.9896, 0.6065, 0.364], ["O", 0.8855, 0.3112, 0.7183], ["Zr", 0.3272, 0.7144, 0.4869], ["O", 0.933, 0.9973, 0.3873], ["O", 0.1359, 0.9963, 0.0342], ["Zr", 0.5569, 0.2533, 0.4111], ["Zr", 0.5619, 0.5017, 0.9517], ["O", 0.7638, 0.5282, 0.0214], ["O", 0.6825, 0.8427, 0.6896], ["O", 0.9874, 0.6711, 0.1183], ["O", 0.1984, 0.7147, 0.0413], ["O", 0.9627, 0.2193, 0.5052], ["Zr", 0.3856, 0.6872, 0.1135], ["O", 0.468, 0.3853, 0.7649], ["Y", 0.8316, 0.3797, 0.1885], ["O", 0.0167, 0.458, 0.2359], ["O", 0.4861, 0.1291, 0.5858], ["O", 0.7519, 0.3156, 0.3719], ["Zr", 0.0902, 0.8493, 0.1592], ["O", 0.6407, 0.3277, 0.5936], ["Zr", 0.118, 0.5178, 0.0739], ["O", 0.9251, 0.7208, 0.5401], ["O", 0.9803, 0.184, 0.2002], ["O", 0.3905, 0.181, 0.3379], ["O", 0.5525, 0.321, 0.2196], ["Zr", 0.2176, 0.4196, 0.5054], ["O", 0.1977, 0.8098, 0.6016], ["O", 0.4451, 0.3552, 0.0098], ["Zr", 0.0258, 0.8827, 0.5223], ["Zr", 0.315, 0.0135, 0.9587], ["Zr", 0.6114, 0.957, 0.5442], ["O", 0.1897, 0.9943, 0.2832], ["O", 0.1685, 0.5034, 0.889], ["O", 0.678, 0.8335, 0.1853], ["Y", 0.627, 0.6795, 0.3419], ["Zr", 0.037, 0.1693, 0.0162], ["O", 0.6616, 0.5512, 0.7799], ["Zr", 0.0804, 0.1441, 0.361], ["Zr", 0.7887, 0.6789, 0.6771], ["Y", 0.3116, 0.0174, 0.6483], ["O", 0.2014, 0.2807, 0.0552], ["O", 0.7282, 0.5516, 0.5395], ["Zr", 0.5747, 0.2052, 0.7451], ["O", 0.9092, 0.115, 0.8802], ["Y", 0.2788, 0.3268, 0.8458], ["Zr", 0.0174, 0.1597, 0.6919], ["O", 0.4181, 0.1219, 0.101], ["Zr", 0.5908, 0.1976, 0.0489], ["Y", 0.4033, 0.9807, 0.2797], ["Zr", 0.8392, 0.3687, 0.5332], ["Zr", 0.3478, 0.3103, 0.1906], ["O", 0.2005, 0.5894, 0.4092], ["O", 0.9081, 0.901, 0.1364], ["O", 0.5621, 0.6074, 0.1247], ["Zr", 0.7785, 0.9838, 0.2683], ["O", 0.7128, 0.0849, 0.6621], ["Zr", 0.5301, 0.498, 0.6186], ["O", 0.2923, 0.5081, 0.1632], ["O", 0.7375, 0.1402, 0.149], ["O", 0.1549, 0.142, 0.8366], ["O", 0.9628, 0.3645, 0.9998], ["Y", 0.2467, 0.6833, 0.808], ["O", 0.6154, 0.0642, 0.3682], ["O", 0.9192, 0.5883, 0.7832], ["O", 0.4275, 0.4036, 0.4716], ["O", 0.4009, 0.1403, 0.8241], ["O", 0.3834, 0.8818, 0.0867], ["O", 0.8073, 0.5956, 0.2787], ["O", 0.4203, 0.6304, 0.9167], ["O", 0.1752, 0.3071, 0.655], ["O", 0.7979, 0.8003, 0.9063], ["O", 0.9436, 0.9653, 0.683], ["O", 0.6744, 0.3215, 0.9112], ["O", 0.4203, 0.9077, 0.5003]]}, "structure_after_r2scan": {"lattice_angstrom": [[10.389, -0.076, -0.026], [-0.076, 10.462, -0.036], [-0.026, -0.036, 10.47]], "sites_fractional": [["O", 0.005, 0.4708, 0.5052], ["O", 0.6282, 0.0695, 0.8985], ["O", 0.137, 0.0597, 0.5499], ["Zr", 0.7801, 0.9737, 0.8188], ["O", 0.0696, 0.7823, 0.3412], ["Zr", 0.7958, 0.7211, 0.0797], ["O", 0.3121, 0.8867, 0.8188], ["O", 0.5162, 0.6682, 0.5218], ["O", 0.7189, 0.8557, 0.4238], ["Zr", 0.848, 0.4346, 0.8644], ["O", 0.3201, 0.57, 0.6361], ["O", 0.1939, 0.3088, 0.3515], ["O", 0.4081, 0.7477, 0.3007], ["Zr", 0.9906, 0.6056, 0.3689], ["O", 0.8864, 0.3105, 0.7201], ["Zr", 0.33, 0.7152, 0.4857], ["O", 0.9353, 0.9964, 0.3867], ["O", 0.1338, 0.9964, 0.0358], ["Zr", 0.5568, 0.2529, 0.4107], ["Zr", 0.5623, 0.5022, 0.9491], ["O", 0.7627, 0.5242, 0.0211], ["O", 0.6833, 0.8428, 0.6869], ["O", 0.9828, 0.6704, 0.1075], ["O", 0.1986, 0.7119, 0.0429], ["O", 0.9625, 0.2181, 0.5061], ["Zr", 0.3881, 0.6889, 0.1116], ["O", 0.4675, 0.3849, 0.7634], ["Y", 0.8308, 0.3809, 0.1899], ["O", 0.0174, 0.4611, 0.2364], ["O", 0.4864, 0.1278, 0.585], ["O", 0.7528, 0.3166, 0.3726], ["Zr", 0.0882, 0.8473, 0.1577], ["O", 0.6412, 0.3263, 0.5938], ["Zr", 0.1175, 0.5184, 0.0744], ["O", 0.9271, 0.7191, 0.5423], ["O", 0.98, 0.1829, 0.2025], ["O", 0.3895, 0.1808, 0.3368], ["O", 0.5525, 0.3221, 0.2199], ["Zr", 0.2182, 0.4207, 0.508], ["O", 0.1986, 0.8105, 0.5987], ["O", 0.4456, 0.3563, 0.0105], ["Zr", 0.0256, 0.8833, 0.5215], ["Zr", 0.3125, 0.0131, 0.9581], ["Zr", 0.6137, 0.9587, 0.5434], ["O", 0.1894, 0.9945, 0.2837], ["O", 0.168, 0.5007, 0.8897], ["O", 0.6761, 0.8368, 0.1859], ["Y", 0.6295, 0.6826, 0.3415], ["Zr", 0.035, 0.1683, 0.0179], ["O", 0.6622, 0.5522, 0.7795], ["Zr", 0.0828, 0.144, 0.3616], ["Zr", 0.7913, 0.6797, 0.681], ["Y", 0.3122, 0.0138, 0.6482], ["O", 0.2002, 0.2829, 0.0572], ["O", 0.731, 0.5499, 0.5429], ["Zr", 0.5743, 0.2057, 0.745], ["O", 0.9073, 0.1135, 0.881], ["Y", 0.2786, 0.3264, 0.8472], ["Zr", 0.0162, 0.1586, 0.6921], ["O", 0.4166, 0.1224, 0.1004], ["Zr", 0.5888, 0.1987, 0.0472], ["Y", 0.4031, 0.9812, 0.2788], ["Zr", 0.8399, 0.3666, 0.5359], ["Zr", 0.3476, 0.3133, 0.1912], ["O", 0.2009, 0.589, 0.4095], ["O", 0.9062, 0.9, 0.1355], ["O", 0.568, 0.6141, 0.1207], ["Zr", 0.7791, 0.9862, 0.2667], ["O", 0.7144, 0.0861, 0.6644], ["Zr", 0.5324, 0.4973, 0.6171], ["O", 0.2947, 0.5103, 0.1628], ["O", 0.7352, 0.1426, 0.1485], ["O", 0.1526, 0.1437, 0.8398], ["O", 0.9617, 0.3632, 0.002], ["Y", 0.2444, 0.68, 0.8075], ["O", 0.616, 0.0651, 0.3691], ["O", 0.9218, 0.5887, 0.7857], ["O", 0.4292, 0.4036, 0.47], ["O", 0.4001, 0.1391, 0.8237], ["O", 0.3805, 0.8827, 0.0864], ["O", 0.8085, 0.5971, 0.2789], ["O", 0.4195, 0.6291, 0.9159], ["O", 0.1755, 0.3068, 0.6558], ["O", 0.7921, 0.7973, 0.9046], ["O", 0.9437, 0.9637, 0.6834], ["O", 0.673, 0.3209, 0.9072], ["O", 0.4218, 0.9066, 0.4998]]}, "run_times": ["r²SCAN and HSE06 on the channel's crystal in our DFT code (8 atoms): 26 s on 16 vCPUs (Intel Xeon).", "melt, quench and vibrations of the glass with PET-MAD, 6 runs (87 atoms): 726 to 2,023 s each on 4 vCPUs (AMD EPYC, Intel Xeon).", "r²SCAN relaxation of the glass in our DFT code, 6 runs (87 atoms): 100 to 357 s each on 16 vCPUs (AMD EPYC, Intel Xeon).", "levels of the glass in our DFT code, once with HSE06 and twice with dielectric-dependent PBE0, 6 runs (87 atoms): 132 to 382 s each on 16 vCPUs (AMD EPYC).", "melt and quench of the insulator on the channel with PET-MAD, 10 runs (220 atoms): 819 to 1,612 s each on 16 vCPUs (AMD EPYC, Intel Xeon).", "r²SCAN relaxation of the stack in our DFT code, 10 runs (220 atoms): 90 to 190 s each on 16 vCPUs (AMD EPYC, Intel Xeon)."]}